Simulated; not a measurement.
{"material": "amorphous SiO₂/largely crystalline HfO₂ with an oxide layer of 50% Ga and 50% Tc", "family": "dipole layers between amorphous silica and largely crystalline hafnia", "design": {"dopant": "Ga", "codopant": "Tc", "share": 50}, "added_cations_1e14_per_cm2": {"Ga": 3.63, "Tc": 3.63}, "method": "Learned potentials made this structure. NEP89 quenched the two films, and PET-MAD relaxed them, and then, with every mass set to 25 u, melted the middle of the stack at 5000 K, held it at 3200 K for 4.5 ps, cooled it to 1400 K in 9 ps and then to 100 K, and relaxed it. r²SCAN at 500 eV (PAW, Γ point, dipole correction) then relaxed it for up to 12 steps, towards 0.12 eV/Å. Atoms tagged 0 stayed where the potentials put them, and those tagged 2 moved as one body. The undoped stacks' and crystalline oxides' values were calculated beforehand in the DFT code, with the same PAW files. A threshold shift is the vacuum step of a blank, which is the same stack with a layer of HfO₂, less this stack's. In trials with Tc alone, no chain of bonds joined the silica to the hafnia in 8 of 11 cells. The shift of such a cell is that of two separate faces with the oxide between them, and not of a bonded gate stack.", "check_against_measurements": "This method missed its check: for six elements, differences between mean shifts were 0.32 V off, where 0.25 was allowed and predicting no change gives 0.44. That supports a large change's direction, and not its size. The other quantities are unchecked. No measured shift was compared for Ga. No measured shift was compared for Tc.", "limits": "There is no silicon channel, gate metal or fixed charge, and the layer was put at the interface by hand. The potentials have no explicit long-range electrostatics. PET-MAD's energies favour large dipoles more than r²SCAN's do, so it probably exaggerates differences between layers. The slab's free faces can set its gap. The melt's height is fixed by an assumed volume for each oxide, which the added thickness mostly repeats.", "note": "This is one small glass. Its step scatters from glass to glass by 0.6 to 1.2 V, depending on the layer, so only the mean of many is a prediction. A state's shares are as the DFT code divides it among the atoms, and another division would give other shares.", "zero_of_the_shifts": "The blank only adds HfO₂ to HfO₂, which should shift nothing, yet its vacuum step lies 0.26 ± 0.05 V from that of the stack with no layer, for an unknown cause. So the zero of these shifts is unsure by about that much, and those from the blank were mostly more negative than the measured ones. This layer's mean shift is negative from the blank and positive from the stack with no layer, so the calculation doesn't show which way it moves a threshold.", "threshold_shift_of_all_cells_V": {"mean": -0.066, "standard_error": 0.079, "cells": 108, "mean_from_the_stack_with_no_layer": 0.228}, "r2SCAN": {"vacuum_step_hafnia_less_silica_eV": -2.037, "slab_gap_eV": 0.649, "highest_filled_state_shares": {"O": 0.95, "Si": 0.02, "Hf": 0.01, "Tc": 0.0, "Ga": 0.01}, "lowest_empty_state_shares": {"O": 0.48, "Si": 0.0, "Hf": 0.0, "Tc": 0.49, "Ga": 0.02}, "threshold_shift_V": 0.034, "largest_force_left_eV_per_angstrom": 0.495, "dopants": {"Ga": {"effective_coordination_number": 4.12, "oxygen_bond_angstrom": 1.854, "share_of_its_oxygens_on_Si": 0.31, "share_of_its_oxygens_on_Hf": 0.56}, "Tc": {"effective_coordination_number": 3.94, "oxygen_bond_angstrom": 1.721, "share_of_its_oxygens_on_Si": 0.12, "share_of_its_oxygens_on_Hf": 0.19}}, "Si_O_Si_bridges": 43, "oxygens_on_one_Si": 10, "O_O_bonds": 0}, "structure_from_the_learned_potentials": {"cell_angstrom": [10.5, 10.5, 31.0], "elements": "O O Si O Si Si Si O O O O Si O O O O O O O Si O Si O Si O Si Si O O Si O Si O O O O O Si O O Si O Si Si O O Si O O O O Si Si O O O Si O Si O O O O O O O O Si O Si Si O Hf O O Hf O Hf O O Hf O Hf O O O O O Hf Hf O O Hf O O O O Hf O O Hf O O O O O O O Hf Hf O O O O Hf O Hf O Hf Hf O O Hf Hf Hf O O Hf O O Hf O Hf O O O O Hf O Hf O O O O Tc O O Tc O O O O Tc Ga Ga O Ga O O O O Ga O Tc O O O O O O O O", "tags": "0111000110110110100101010110110110111100010001011111101100011000100111012211111112222121122112112121121111221221212222211222112122222111221121211111111111111111111111111111", "positions_angstrom": [[1.367, 3.552, 9.154], [3.258, 5.271, 10.364], [6.766, 5.062, 9.695], [4.708, 6.84, 15.302], [2.68, 0.043, 7.358], [1.785, 3.06, 7.657], [7.221, 2.867, 6.042], [4.88, 9.178, 13.736], [9.063, 10.43, 10.82], [1.906, 1.447, 7.59], [6.611, 9.607, 11.656], [4.298, 6.296, 11.118], [5.672, 4.278, 8.745], [8.059, 6.703, 12.997], [4.259, 6.028, 12.73], [3.459, 10.0, 8.704], [3.705, 4.712, 15.107], [0.466, 3.497, 6.732], [2.461, 7.602, 8.684], [1.63, 3.07, 13.124], [6.526, 1.433, 5.641], [9.621, 7.196, 12.776], [8.234, 2.994, 7.394], [7.478, 10.435, 10.549], [9.153, 5.465, 6.664], [4.73, 5.586, 14.231], [8.156, 1.275, 13.81], [6.089, 9.77, 6.875], [5.567, 3.065, 12.129], [5.664, 10.226, 12.84], [8.081, 5.749, 8.983], [10.254, 9.339, 10.862], [1.488, 3.968, 11.774], [5.876, 3.805, 6.255], [0.804, 1.737, 12.789], [9.645, 7.912, 11.32], [5.817, 6.053, 10.569], [2.372, 3.894, 10.438], [10.291, 7.312, 7.978], [7.688, 7.738, 7.453], [4.943, 3.433, 7.566], [9.377, 0.265, 13.605], [8.811, 6.591, 7.785], [9.366, 3.856, 6.512], [3.839, 0.305, 6.211], [3.88, 7.859, 10.762], [5.399, 0.698, 6.607], [3.433, 2.638, 10.605], [8.109, 2.515, 12.772], [8.887, 5.23, 15.16], [10.043, 8.11, 14.056], [7.654, 5.971, 14.357], [7.057, 2.779, 11.554], [5.242, 8.067, 8.665], [7.516, 4.04, 10.698], [1.024, 3.699, 14.454], [3.756, 8.474, 9.236], [8.5, 3.417, 5.123], [6.584, 8.789, 8.042], [4.562, 0.668, 12.1], [6.303, 5.108, 14.174], [1.533, 9.385, 7.062], [3.312, 3.668, 7.355], [7.314, 9.8, 9.091], [6.699, 0.574, 13.803], [0.505, 9.265, 9.455], [5.182, 1.82, 7.798], [0.488, 0.252, 13.25], [6.997, 1.474, 10.595], [4.177, 2.232, 12.006], [1.046, 8.33, 8.241], [0.808, 9.816, 11.969], [8.394, 9.72, 24.343], [4.896, 0.655, 25.87], [1.294, 7.094, 21.914], [0.965, 8.325, 18.71], [5.813, 3.445, 19.875], [4.75, 5.285, 19.816], [4.512, 5.642, 17.945], [7.984, 0.225, 17.771], [10.06, 3.286, 21.619], [10.142, 5.587, 24.062], [1.39, 4.468, 24.347], [3.144, 0.332, 24.058], [3.143, 5.579, 24.052], [8.54, 7.113, 21.934], [10.144, 0.337, 24.05], [6.142, 6.394, 20.731], [1.529, 0.361, 20.554], [6.644, 7.055, 25.444], [1.392, 0.654, 25.871], [2.18, 1.669, 16.173], [10.106, 8.233, 21.658], [1.39, 3.096, 25.821], [3.454, 6.53, 20.807], [8.342, 4.251, 22.242], [4.889, 3.097, 25.825], [6.796, 7.956, 21.701], [3.142, 3.053, 23.865], [9.2, 2.701, 17.913], [6.716, 3.196, 21.706], [8.391, 5.907, 25.877], [8.59, 1.988, 21.002], [1.12, 1.926, 21.718], [1.404, 4.399, 22.233], [1.497, 9.653, 22.226], [10.143, 8.31, 23.864], [6.643, 8.308, 23.86], [3.084, 8.239, 21.704], [10.144, 7.057, 25.449], [4.894, 5.906, 25.866], [5.443, 0.276, 18.719], [10.144, 3.061, 23.863], [4.92, 8.983, 22.13], [3.144, 7.052, 25.44], [3.144, 8.305, 23.856], [10.145, 1.804, 25.445], [6.645, 0.336, 24.053], [6.644, 1.802, 25.448], [2.936, 3.092, 21.763], [8.412, 9.662, 22.225], [8.395, 0.654, 25.871], [1.393, 9.719, 24.342], [3.144, 1.802, 25.449], [0.993, 8.505, 15.382], [6.146, 1.273, 21.293], [8.393, 8.349, 25.817], [1.424, 5.71, 20.344], [4.893, 8.347, 25.814], [8.396, 3.096, 25.819], [4.893, 4.464, 24.346], [6.644, 5.583, 24.055], [8.394, 4.471, 24.349], [3.437, 1.406, 20.714], [7.137, 9.329, 20.062], [4.844, 3.993, 22.202], [1.396, 8.347, 25.815], [4.895, 9.718, 24.342], [2.935, 8.312, 16.248], [3.1, 6.058, 16.575], [1.396, 5.906, 25.872], [10.433, 9.722, 20.08], [6.638, 3.057, 23.868], [3.212, 2.654, 13.229], [8.185, 6.486, 17.076], [9.845, 6.484, 17.328], [1.963, 6.598, 18.461], [6.15, 9.192, 18.35], [3.99, 2.317, 18.092], [5.85, 9.323, 16.579], [8.408, 1.879, 15.326], [1.986, 4.148, 17.306], [2.344, 2.49, 17.611], [4.546, 8.655, 15.394], [0.224, 5.292, 14.527], [6.547, 2.497, 17.338], [7.758, 0.358, 21.008], [1.318, 6.43, 15.493], [4.974, 8.136, 18.848], [10.39, 7.163, 19.889], [0.052, 5.907, 12.832], [5.001, 1.727, 19.77], [7.394, 7.139, 15.531], [8.048, 1.805, 17.095], [0.232, 9.068, 17.066], [1.382, 10.202, 14.456], [1.353, 1.634, 18.796], [2.952, 4.163, 20.076], [10.494, 4.344, 20.081], [7.481, 5.107, 17.702], [2.522, 9.161, 19.863], [7.566, 7.859, 18.019]]}, "structure_after_r2SCAN": {"cell_angstrom": [10.5, 10.5, 31.0], "elements": "O O Si O Si Si Si O O O O Si O O O O O O O Si O Si O Si O Si Si O O Si O Si O O O O O Si O O Si O Si Si O O Si O O O O Si Si O O O Si O Si O O O O O O O O Si O Si Si O Hf O O Hf O Hf O O Hf O Hf O O O O O Hf Hf O O Hf O O O O Hf O O Hf O O O O O O O Hf Hf O O O O Hf O Hf O Hf Hf O O Hf Hf Hf O O Hf O O Hf O Hf O O O O Hf O Hf O O O O Tc O O Tc O O O O Tc Ga Ga O Ga O O O O Ga O Tc O O O O O O O O", "tags": "0111000110110110100101010110110110111100010001011111101100011000100111012211111112222121122112112121121111221221212222211222112122222111221121211111111111111111111111111111", "positions_angstrom": [[1.367, 3.552, 9.154], [3.245, 5.306, 10.34], [6.759, 5.077, 9.682], [4.561, 6.975, 15.266], [2.68, 0.043, 7.358], [1.785, 3.06, 7.657], [7.221, 2.867, 6.042], [4.917, 9.274, 13.742], [9.056, 10.48, 10.817], [1.906, 1.447, 7.59], [6.582, 9.655, 11.634], [4.286, 6.312, 11.111], [5.672, 4.278, 8.745], [7.894, 6.7, 13.056], [4.199, 6.049, 12.728], [3.459, 10.0, 8.704], [3.524, 4.862, 15.173], [0.466, 3.497, 6.732], [2.461, 7.602, 8.684], [1.665, 3.119, 13.083], [6.526, 1.433, 5.641], [9.427, 7.254, 12.768], [8.234, 2.994, 7.394], [7.472, 10.465, 10.53], [9.153, 5.465, 6.664], [4.592, 5.658, 14.262], [8.211, 1.37, 13.781], [6.089, 9.77, 6.875], [5.616, 3.144, 12.108], [5.69, 10.315, 12.828], [8.081, 5.749, 8.983], [10.198, 9.334, 10.841], [1.465, 4.027, 11.751], [5.876, 3.805, 6.255], [1.062, 1.683, 12.684], [9.462, 7.961, 11.303], [5.808, 6.05, 10.581], [2.362, 3.932, 10.421], [10.291, 7.312, 7.978], [7.688, 7.738, 7.453], [4.943, 3.433, 7.566], [9.494, 0.441, 13.64], [8.811, 6.591, 7.785], [9.366, 3.856, 6.512], [3.839, 0.305, 6.211], [3.879, 7.88, 10.769], [5.399, 0.698, 6.607], [3.437, 2.694, 10.62], [8.151, 2.584, 12.729], [8.788, 5.045, 15.006], [9.79, 8.221, 14.033], [7.56, 5.852, 14.375], [7.087, 2.821, 11.516], [5.242, 8.067, 8.665], [7.552, 4.074, 10.667], [0.926, 3.698, 14.368], [3.756, 8.474, 9.236], [8.5, 3.417, 5.123], [6.584, 8.789, 8.042], [4.571, 0.781, 12.161], [6.136, 5.106, 14.279], [1.533, 9.385, 7.062], [3.312, 3.668, 7.355], [7.314, 9.8, 9.091], [6.782, 0.618, 13.766], [0.505, 9.265, 9.455], [5.182, 1.82, 7.798], [0.572, 0.27, 13.204], [6.991, 1.504, 10.583], [4.21, 2.346, 12.017], [1.046, 8.33, 8.241], [0.754, 9.745, 11.971], [8.113, 10.158, 24.336], [4.615, 1.094, 25.863], [1.01, 7.521, 21.918], [0.743, 8.698, 18.687], [5.555, 3.854, 19.881], [4.48, 5.678, 19.865], [4.277, 6.025, 17.988], [7.659, 0.453, 17.715], [9.784, 3.724, 21.619], [9.861, 6.026, 24.054], [1.109, 4.907, 24.34], [2.863, 0.77, 24.052], [2.862, 6.018, 24.045], [8.267, 7.556, 21.912], [9.863, 0.776, 24.044], [5.861, 6.827, 20.738], [1.266, 0.762, 20.532], [6.363, 7.494, 25.436], [1.111, 1.092, 25.864], [2.175, 1.894, 16.071], [9.839, 8.663, 21.637], [1.109, 3.535, 25.814], [3.165, 6.934, 20.815], [8.051, 4.676, 22.227], [4.608, 3.536, 25.818], [6.512, 8.37, 21.721], [2.861, 3.492, 23.858], [9.088, 2.814, 17.927], [6.452, 3.588, 21.719], [8.11, 6.346, 25.87], [8.323, 2.41, 21.011], [0.833, 2.358, 21.637], [1.125, 4.82, 22.226], [1.228, 10.089, 22.21], [9.862, 8.749, 23.857], [6.362, 8.747, 23.853], [2.805, 8.646, 21.702], [9.863, 7.496, 25.442], [4.612, 6.345, 25.859], [5.16, 0.695, 18.654], [9.863, 3.5, 23.856], [4.642, 9.404, 22.114], [2.863, 7.491, 25.433], [2.862, 8.744, 23.849], [9.864, 2.243, 25.438], [6.364, 0.775, 24.046], [6.363, 2.241, 25.442], [2.649, 3.507, 21.755], [8.136, 10.088, 22.198], [8.114, 1.093, 25.864], [1.112, 10.158, 24.335], [2.863, 2.241, 25.442], [0.749, 8.55, 15.336], [5.895, 1.658, 21.232], [8.112, 8.788, 25.81], [1.144, 6.115, 20.342], [4.612, 8.786, 25.807], [8.114, 3.534, 25.812], [4.612, 4.903, 24.339], [6.363, 6.022, 24.048], [8.113, 4.91, 24.342], [3.175, 1.814, 20.715], [6.83, 9.739, 20.034], [4.57, 4.42, 22.182], [1.115, 8.786, 25.808], [4.614, 10.157, 24.336], [2.741, 8.428, 16.213], [2.895, 6.266, 16.561], [1.114, 6.345, 25.866], [10.173, 10.148, 20.036], [6.357, 3.496, 23.861], [3.279, 2.866, 13.236], [7.848, 6.746, 17.31], [9.511, 6.689, 17.366], [1.681, 6.945, 18.437], [5.823, 9.609, 18.379], [3.828, 2.747, 18.078], [5.582, 9.46, 16.632], [8.363, 1.995, 15.317], [1.708, 4.377, 17.238], [2.206, 2.749, 17.495], [4.309, 8.771, 15.31], [0.094, 5.278, 14.455], [6.463, 2.851, 17.218], [7.519, 0.776, 20.98], [1.091, 6.504, 15.47], [4.641, 8.605, 18.957], [10.135, 7.581, 19.874], [-0.056, 6.032, 12.816], [4.728, 2.159, 19.781], [7.284, 6.999, 15.639], [7.906, 2.026, 17.049], [-0.003, 9.246, 16.978], [1.426, 10.157, 14.412], [1.219, 1.857, 18.647], [2.679, 4.558, 20.074], [10.217, 4.756, 20.067], [7.269, 5.36, 18.03], [2.279, 9.564, 19.85], [7.269, 8.168, 18.174]]}, "run_times": ["melt and quench of 2 cells with the learned potential PET-MAD, 64 runs (172 atoms): 3,094 to 6,171 s each on 4 vCPUs (AMD EPYC, Intel Xeon).", "r²SCAN relaxation, 128 runs (172 atoms): 133 to 1,219 s each on 16 vCPUs (AMD EPYC, Intel Xeon).", "HSE06 single point, 4 runs (172 atoms): 680 to 1,584 s each on 16 vCPUs (AMD EPYC, Intel Xeon)."]}